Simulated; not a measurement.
{"formula": "K2CaPbCl6", "space_group": "P2_1/c", "property": "electric field gradients and quadrupole couplings", "method": {"name": "r²SCAN+rVV10", "program": "dft", "known_error": "In our tests on 74 crystals, 83 quadrupole couplings of various elements lay typically 10% from the measured ones, and within 25% four times in five, though small ones can be far off."}, "notes": ["The gradients are for atoms at rest. Vzz is the tensor's principal value of largest size. A coupling is the size of eQVzz/h, for the isotope's tabulated quadrupole moment Q (Stone, IAEA, INDC(NDS)-0833, 2021). A site's number counts its element's sites in the structure's order.", "Spin–orbit coupling is left out, which can move the gradients at and beside Pb. In our tests it moved some heavy elements' by next to nothing, and Bi's in Bi₂Se₃ by over half.", "We haven't compared a gradient at Pb with measurement, so the known error doesn't cover it.", "The remaining notes are on the crystal's structure and ground state.", "Without spin–orbit coupling, the gap in r²SCAN+rVV10 of a halide of Tl or Pb is typically about 10% too narrow.", "With spin–orbit coupling a gap in r²SCAN+rVV10 is usually too narrow, so it needn't be nearer the real one than the gap without."], "values": {"sites": {"K": {"Vzz_1e21_V_per_m2": -0.98, "asymmetry": 0.72, "isotope": "39K", "quadrupole_coupling_size_MHz": 1.43, "highest_NQR_line_MHz": 0.776}, "Ca": {"Vzz_1e21_V_per_m2": 0.35, "asymmetry": 0.47, "isotope": "43Ca", "quadrupole_coupling_size_MHz": 0.344, "highest_NQR_line_MHz": 0.072}, "Pb": {"Vzz_1e21_V_per_m2": -2.69, "asymmetry": 0.51}, "Cl1": {"Vzz_1e21_V_per_m2": 5.23, "asymmetry": 0.09, "Vzz_axis": "at 25° to its shortest bond (to Ca)", "isotope": "35Cl", "quadrupole_coupling_size_MHz": 10.3, "highest_NQR_line_MHz": 5.17}, "Cl2": {"Vzz_1e21_V_per_m2": 5.45, "asymmetry": 0.1, "Vzz_axis": "towards a neighbouring Pb", "isotope": "35Cl", "quadrupole_coupling_size_MHz": 10.8, "highest_NQR_line_MHz": 5.4}, "Cl3": {"Vzz_1e21_V_per_m2": 5.21, "asymmetry": 0.34, "Vzz_axis": "towards a neighbouring Pb", "isotope": "35Cl", "quadrupole_coupling_size_MHz": 10.3, "highest_NQR_line_MHz": 5.24}}}, "structure": {"cell": {"a": 7.187, "b": 7.76, "c": 12.728, "beta": 124.54}, "sites": [["K", "4e", 0.2181, 0.0849, 0.7497], ["Ca", "2a", 0, 0, 0], ["Pb", "2d", 0.5, 0, 0.5], ["Cl", "4e", 0.1121, 0.2001, 0.4364], ["Cl", "4e", 0.2478, 0.6852, 0.4393], ["Cl", "4e", 0.3675, 0.042, 0.2425]], "relaxed_in": "r²SCAN+rVV10", "starting_structure": "a calculated one from the Alexandria database"}, "ground_state": {"method": "r²SCAN+rVV10", "program": "dft", "energy_above_hull_meV_per_atom": 22, "magnetic_order": "none"}, "notes_on_the_results": {"notes": ["By Löwdin's projections, Cl1's p orbital along the axis of Vzz holds 1.78 electrons, and the two across it 1.91 each on average; Cl2's p orbital along the axis of Vzz holds 1.78 electrons, and the two across it 1.91 each on average; Cl3's p orbital along the axis of Vzz holds 1.78 electrons, and the two across it 1.91 each on average. These counts move charge from anions to cations, so they compare only between sites with like neighbours, and to about 0.03 electron. In our tests an imbalance of under 0.2 electron followed the gradient poorly."]}, "run_times": {"this_property": ["r²SCAN+rVV10 single point with electric field gradients (20 atoms, 72 k-points): 19 s on 16 vCPUs (Intel Xeon).", "r²SCAN+rVV10 single point (20 atoms, 72 k-points): 20 s on 16 vCPUs (Intel Xeon).", "Together these used 10 vCPU-minutes."]}}